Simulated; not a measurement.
{"material": "RhSn₂ on 6H-SiC(0001)", "family": "contacts to silicon carbide", "design": {"semiconductor": "6H-SiC", "face": "(0001)", "contact": "RhSn2"}, "name": "RhSn₂ on 6H-SiC(0001)", "semiconductor": "6H-SiC", "semiconductor_face": "(0001)", "contact": "RhSn2", "contact_structure": "relaxed from COD 1523795", "contact_space_group": "I4/mcm", "spin": "none, so any magnetic order is left out", "terminating_element": null, "segregated_element": null, "method": "Periodic cells of alternating semiconductor and contact, each with two interfaces and its own orientation of the contact, which takes the strain. The learned potential PET-MAD chose each cell's endings and arrangement. Our DFT code then relaxed all but the semiconductor's middle in r²SCAN (PAW, 480 eV). A barrier joins r²SCAN's Fermi level to the bulk's HSE06 band edges through the electrostatic potential in that middle, with spin–orbit coupling in the valence edge. It is the named face's, and the interface energy is the mean of that face's and the opposite one's. The interface energy is against the bulk semiconductor and the strained contact, whose strain energy is the learned potential's, at the chemical potentials given, which are in the middle of any range that is left free, and against the pure element for any added atoms. That with no reservoir has each cell at the potentials that favour it least, of those that the two crystals allow. A relaxation has settled once its forces are under 0.12 eV/Å and the next step promises under 0.03 eV, or once they are under 0.35 eV/Å and two steps have gained under 0.03 eV.", "check_against_measurements": {"summary": "This method failed its comparison with measurements on such contacts. Against 8 published barriers of cleanly laid or reacted contacts on bare 6H-SiC, it was 0.39 eV off (root mean square), and 0.18 eV too high on average. Seven more, on oxygen-covered 3C-SiC, were 0.71 eV too low. Over all 15, the difference between two contacts was 0.51 eV off, which is worse than the 0.41 eV of predicting none, and had the right sign in only 12 of 23 pairs that differ by 0.2 eV or more. Most compounds, and interface energies, are unchecked. The calculated gaps are 0.11 to 0.14 eV under the measured ones in Hara's thesis (Kyoto University). So these values are this method's, and aren't known to be a real contact's.", "properties": {}}, "notes": ["on this polar face the barrier is rough, as the potential's slope in the semiconductor's middle is followed in a straight line to the face", "every interface is clean and at 0 K; the search lets the outer 3 to 4 Å of each crystal mix, which for a reactive metal can take up most or all of the contact, as that may be only 11 Å thick", "the search is short and can miss the lowest arrangement, and the barriers have no image lowering or band bending", "the k-mesh is shifted to leave out the zone's centre, so states at a band's very edge aren't sampled; a negative barrier means that the Fermi level lies in the band, and its size is rough", "VASP supplied the band edges' small steps from the k-mesh to the true extrema, and the spin–orbit shift", "the search could add or remove outer atoms, so the element that meets the contact needn't be the one that usually ends this face"], "electron_barrier_eV": 1.2, "hole_barrier_eV": 1.71, "hse06_band_gap_eV": 2.91, "interface_energy_J_per_m2": 1.41, "interface_energy_with_no_reservoir_J_per_m2": 2.25, "values_are": "means over the cells", "cells_without_a_result": 0, "barrier_standard_error_eV": 0.16, "barrier_standard_error_is": "from the 0.27 eV by which such a contact's cells usually scatter", "chemical_potentials_against_the_elements_eV": {"Si": -0.36, "C": -0.36, "Rh": -0.66, "Sn": -0.33}, "cells": [{"contact_face": "(112)", "contact_strains_percent": [1.5, -0.8], "area_angstrom2": 49.2, "formula": "C54Rh15Si61Sn20", "electron_barrier_eV": 1.17, "hole_barrier_eV": 1.74, "interface_energy_J_per_m2": 1.46, "rough_electron_barrier_at_the_opposite_face_eV": 1.11, "k_mesh": [6, 4, 1], "largest_force_eV_per_angstrom": 0.053, "relaxation_settled": true, "thickest_mixed_layer_angstrom": 0.3, "contact_atoms": 35, "contact_atoms_over_3.6_angstrom_from_the_semiconductors": 20, "structure_from_the_learned_potential": {"lattice_angstrom": [[0.0, 5.329, 0.0], [-9.23, 0.0, 0.0], [-3.749, -0.401, 38.775]], "species": ["Sn", "Rh", "Sn", "Rh", "Sn", "Sn", "Sn", "Si", "Rh", "Rh", "Rh", "Si", "Si", "Si", "Si", "Si", "Si", "C", "C", "C", "C", "C", "C", "Si", "Si", "Si", "Si", "Si", "Si", "C", "C", "C", "C", "C", "C", "Si", "Si", "Si", "Si", "Si", "Si", "C", "C", "C", "C", "C", "C", "Si", "Si", "Si", "Si", "Si", "Si", "C", "C", "C", "C", "C", "C", "Si", "Si", "Si", "Si", "Si", "Si", "C", "C", "C", "C", "C", "C", "Si", "Si", "Si", "Si", "Si", "Si", "C", "C", "C", "C", "C", "C", "Si", "Si", "Si", "Si", "Si", "Si", "C", "C", "C", "C", "C", "C", "Si", "Si", "Si", "Si", "Si", "Si", "C", "C", "C", "C", "C", "C", "Si", "Si", "Si", "Si", "Si", "Si", "C", "C", "C", "C", "C", "C", "Si", "Si", "Si", "Si", "Si", "Si", "Rh", "Rh", "Rh", "Rh", "Sn", "Sn", "Sn", "Sn", "Sn", "Sn", "Rh", "Rh", "Sn", "Sn", "Rh", "Rh", "Sn", "Sn", "Sn", "Sn", "Rh", "Rh", "Sn", "Sn", "Sn"], "cartesian_positions_angstrom": [[-8.521, 5.155, -16.791], [-6.297, 3.637, -16.198], [-2.433, 1.158, -16.076], [-1.64, 3.934, -16.097], [-5.465, 0.91, -16.065], [-8.461, 2.318, -15.195], [-4.055, 3.501, -14.739], [-0.801, 4.866, -13.96], [-1.659, 2.6, -13.711], [-6.026, 1.952, -13.658], [-7.678, 4.642, -13.625], [-9.004, 3.159, -12.285], [-2.014, 0.793, -12.272], [-4.612, 0.642, -12.267], [-3.031, 3.896, -12.238], [-7.728, 1.139, -12.225], [-5.948, 3.773, -12.219], [-9.224, 3.54, -10.424], [-1.563, 0.881, -10.416], [-3.085, 3.565, -10.383], [-4.626, 0.875, -10.37], [-6.132, 3.56, -10.361], [-7.686, 0.888, -10.359], [-1.523, 4.439, -9.78], [-7.688, 4.438, -9.776], [-0.014, 1.769, -9.771], [-3.092, 1.777, -9.768], [-6.152, 1.779, -9.753], [-4.614, 4.447, -9.712], [-1.533, 4.44, -7.886], [-7.694, 4.437, -7.882], [-0.011, 1.773, -7.881], [-3.08, 1.781, -7.878], [-6.153, 1.776, -7.867], [-4.61, 4.441, -7.845], [-7.697, 2.662, -7.242], [-9.23, -0.002, -7.241], [-1.54, 2.666, -7.24], [-3.069, 0.003, -7.235], [-6.158, -0.002, -7.232], [-4.616, 2.662, -7.225], [-6.157, 5.327, -5.343], [-7.695, 2.663, -5.349], [-3.074, 5.33, -5.345], [-4.616, 2.662, -5.339], [-0.001, -0.0, -5.349], [-1.54, 2.666, -5.348], [-7.694, 4.439, -4.718], [-0.002, 1.776, -4.72], [-4.615, 4.441, -4.718], [-6.156, 1.775, -4.717], [-1.537, 4.441, -4.718], [-3.076, 1.777, -4.716], [-7.692, 4.441, -2.831], [0.0, 1.776, -2.831], [-4.615, 4.441, -2.831], [-6.153, 1.776, -2.831], [-1.538, 4.441, -2.831], [-3.077, 1.776, -2.831], [0.0, 3.553, -2.204], [-1.538, 0.888, -2.204], [-6.153, 3.553, -2.204], [-7.692, 0.888, -2.204], [-3.077, 3.553, -2.204], [-4.615, 0.888, -2.204], [0.0, 3.553, -0.317], [-1.538, 0.888, -0.317], [-6.153, 3.553, -0.317], [-7.692, 0.888, -0.317], [-3.077, 3.553, -0.317], [-4.615, 0.888, -0.317], [-6.153, 5.329, 0.314], [-7.692, 2.664, 0.314], [-3.077, 5.329, 0.314], [-4.615, 2.664, 0.314], [0.0, 0.0, 0.314], [-1.538, 2.664, 0.314], [-6.153, 5.329, 2.206], [-7.692, 2.664, 2.206], [-3.077, 5.329, 2.206], [-4.615, 2.664, 2.206], [0.0, 0.0, 2.206], [-1.538, 2.664, 2.206], [0.0, 3.553, 2.831], [-1.538, 0.888, 2.831], [-6.153, 3.553, 2.831], [-7.692, 0.888, 2.831], [-3.077, 3.553, 2.831], [-4.615, 0.888, 2.831], [-0.003, 3.558, 4.721], [-1.542, 0.886, 4.723], [-6.15, 3.557, 4.721], [-7.692, 0.897, 4.717], [-3.077, 3.546, 4.729], [-4.61, 0.886, 4.723], [-7.692, 4.452, 5.33], [-0.008, 1.779, 5.336], [-4.61, 4.44, 5.354], [-6.145, 1.778, 5.336], [-1.543, 4.44, 5.354], [-3.077, 1.77, 5.364], [-7.692, 4.461, 7.217], [-0.013, 1.782, 7.227], [-6.141, 1.781, 7.228], [-4.61, 4.439, 7.252], [-1.544, 4.439, 7.252], [-3.077, 1.762, 7.27], [-7.692, 2.677, 7.778], [-6.142, 5.331, 7.855], [-0.012, 5.332, 7.856], [-4.603, 2.672, 7.887], [-1.551, 2.672, 7.888], [-3.077, 5.307, 7.923], [-7.694, 2.687, 9.634], [-6.145, 5.34, 9.773], [-0.009, 5.34, 9.773], [-4.599, 2.664, 9.807], [-1.557, 2.664, 9.808], [-3.078, 5.255, 9.829], [-6.173, 1.803, 10.266], [-9.213, 1.802, 10.266], [-7.692, 4.46, 10.316], [-3.078, 1.712, 10.423], [-1.502, 4.426, 10.58], [-4.653, 4.425, 10.581], [-7.689, 2.76, 11.926], [-3.077, 0.582, 12.432], [-0.818, 4.162, 12.972], [-5.33, 4.161, 12.975], [-5.675, 1.421, 13.014], [-0.475, 1.42, 13.014], [-3.074, 2.97, 13.503], [-7.692, 3.974, 14.32], [-1.604, 5.233, 15.427], [-4.567, 5.234, 15.431], [-0.786, 2.603, 15.462], [-5.392, 2.602, 15.464], [-7.699, 1.205, 16.062], [-3.086, 2.496, 16.991], [-0.774, 1.069, 17.84], [-5.399, 1.08, 17.844], [-9.19, 3.742, 17.814], [-6.203, 3.75, 17.823], [-3.085, 4.987, 18.646], [-7.695, 0.986, 19.398], [-5.389, 4.903, 20.235], [-0.749, 4.893, 20.232], [-4.586, 2.242, 20.26], [-1.591, 2.207, 20.222], [-7.698, 3.492, 20.923]]}, "structure_relaxed_in_r2scan": {"lattice_angstrom": [[0.0, 5.329, 0.0], [-9.23, 0.0, 0.0], [-3.807, -0.286, 38.76]], "species": ["Sn", "Rh", "Sn", "Rh", "Sn", "Sn", "Sn", "Si", "Rh", "Rh", "Rh", "Si", "Si", "Si", "Si", "Si", "Si", "C", "C", "C", "C", "C", "C", "Si", "Si", "Si", "Si", "Si", "Si", "C", "C", "C", "C", "C", "C", "Si", "Si", "Si", "Si", "Si", "Si", "C", "C", "C", "C", "C", "C", "Si", "Si", "Si", "Si", "Si", "Si", "C", "C", "C", "C", "C", "C", "Si", "Si", "Si", "Si", "Si", "Si", "C", "C", "C", "C", "C", "C", "Si", "Si", "Si", "Si", "Si", "Si", "C", "C", "C", "C", "C", "C", "Si", "Si", "Si", "Si", "Si", "Si", "C", "C", "C", "C", "C", "C", "Si", "Si", "Si", "Si", "Si", "Si", "C", "C", "C", "C", "C", "C", "Si", "Si", "Si", "Si", "Si", "Si", "C", "C", "C", "C", "C", "C", "Si", "Si", "Si", "Si", "Si", "Si", "Rh", "Rh", "Rh", "Rh", "Sn", "Sn", "Sn", "Sn", "Sn", "Sn", "Rh", "Rh", "Sn", "Sn", "Rh", "Rh", "Sn", "Sn", "Sn", "Sn", "Rh", "Rh", "Sn", "Sn", "Sn"], "cartesian_positions_angstrom": [[-8.471, 5.099, -16.808], [-6.272, 3.581, -16.15], [-2.418, 1.097, -16.128], [-1.634, 3.844, -16.111], [-5.427, 0.843, -16.019], [-8.455, 2.26, -15.216], [-4.025, 3.428, -14.688], [-0.848, 4.87, -13.99], [-1.6, 2.519, -13.722], [-6.07, 2.007, -13.657], [-7.735, 4.654, -13.661], [-8.996, 3.145, -12.294], [-2.066, 0.816, -12.247], [-4.671, 0.678, -12.263], [-2.893, 3.88, -12.264], [-7.738, 1.119, -12.221], [-5.987, 3.814, -12.222], [-9.222, 3.546, -10.422], [-1.572, 0.89, -10.402], [-3.076, 3.573, -10.402], [-4.633, 0.891, -10.359], [-6.134, 3.572, -10.36], [-7.683, 0.891, -10.354], [-1.519, 4.446, -9.776], [-7.687, 4.445, -9.77], [-0.013, 1.777, -9.775], [-3.096, 1.789, -9.764], [-6.157, 1.788, -9.752], [-4.613, 4.46, -9.724], [-1.534, 4.445, -7.883], [-7.695, 4.442, -7.877], [-0.013, 1.777, -7.88], [-3.082, 1.791, -7.874], [-6.155, 1.785, -7.864], [-4.607, 4.446, -7.851], [-7.699, 2.667, -7.242], [-9.23, 0.003, -7.243], [-1.541, 2.671, -7.241], [-3.07, 0.009, -7.239], [-6.157, 0.005, -7.237], [-4.619, 2.67, -7.227], [-6.155, 5.331, -5.345], [-7.696, 2.666, -5.348], [-3.074, 5.335, -5.346], [-4.616, 2.667, -5.339], [-0.001, 0.003, -5.348], [-1.54, 2.669, -5.347], [-7.694, 4.442, -4.72], [-0.002, 1.779, -4.72], [-4.615, 4.444, -4.719], [-6.156, 1.778, -4.718], [-1.538, 4.444, -4.719], [-3.077, 1.78, -4.717], [-7.692, 4.441, -2.831], [0.0, 1.776, -2.831], [-4.615, 4.441, -2.831], [-6.153, 1.776, -2.831], [-1.538, 4.441, -2.831], [-3.077, 1.776, -2.831], [0.0, 3.553, -2.204], [-1.538, 0.888, -2.204], [-6.153, 3.553, -2.204], [-7.692, 0.888, -2.204], [-3.077, 3.553, -2.204], [-4.615, 0.888, -2.204], [0.0, 3.553, -0.317], [-1.538, 0.888, -0.317], [-6.153, 3.553, -0.317], [-7.692, 0.888, -0.317], [-3.077, 3.553, -0.317], [-4.615, 0.888, -0.317], [-6.153, 5.329, 0.314], [-7.692, 2.664, 0.314], [-3.077, 5.329, 0.314], [-4.615, 2.664, 0.314], [0.0, 0.0, 0.314], [-1.538, 2.664, 0.314], [-6.153, 5.329, 2.206], [-7.692, 2.664, 2.206], [-3.077, 5.329, 2.206], [-4.615, 2.664, 2.206], [0.0, 0.0, 2.206], [-1.538, 2.664, 2.206], [0.0, 3.553, 2.831], [-1.538, 0.888, 2.831], [-6.153, 3.553, 2.831], [-7.692, 0.888, 2.831], [-3.077, 3.553, 2.831], [-4.615, 0.888, 2.831], [-0.004, 3.554, 4.718], [-1.543, 0.884, 4.72], [-6.153, 3.555, 4.718], [-7.694, 0.894, 4.715], [-3.079, 3.546, 4.726], [-4.614, 0.885, 4.72], [-7.694, 4.448, 5.333], [-0.009, 1.776, 5.339], [-4.614, 4.439, 5.353], [-6.149, 1.777, 5.339], [-1.544, 4.439, 5.353], [-3.079, 1.768, 5.362], [-7.696, 4.453, 7.216], [-0.012, 1.777, 7.227], [-6.148, 1.777, 7.226], [-4.615, 4.436, 7.245], [-1.545, 4.437, 7.246], [-3.08, 1.76, 7.261], [-7.695, 2.673, 7.799], [-6.15, 5.326, 7.861], [-0.011, 5.327, 7.863], [-4.608, 2.667, 7.888], [-1.552, 2.667, 7.888], [-3.08, 5.304, 7.916], [-7.697, 2.678, 9.657], [-6.157, 5.328, 9.765], [-0.007, 5.328, 9.768], [-4.608, 2.653, 9.796], [-1.556, 2.654, 9.796], [-3.082, 5.247, 9.824], [-6.172, 1.781, 10.281], [-9.224, 1.781, 10.286], [-7.696, 4.454, 10.342], [-3.081, 1.71, 10.411], [-1.495, 4.415, 10.572], [-4.671, 4.415, 10.569], [-7.696, 2.752, 11.929], [-3.078, 0.579, 12.42], [-0.861, 4.149, 12.982], [-5.31, 4.163, 12.972], [-5.651, 1.436, 12.985], [-0.512, 1.429, 12.985], [-3.088, 2.956, 13.516], [-7.692, 3.958, 14.338], [-1.584, 5.238, 15.411], [-4.529, 5.248, 15.399], [-0.718, 2.582, 15.456], [-5.344, 2.593, 15.444], [-7.666, 1.153, 16.051], [-3.06, 2.493, 16.963], [-0.806, 1.076, 17.853], [-5.41, 1.081, 17.826], [-9.18, 3.749, 17.804], [-6.185, 3.763, 17.788], [-3.066, 4.988, 18.614], [-7.683, 1.003, 19.39], [-5.321, 4.946, 20.239], [-0.702, 4.913, 20.25], [-4.554, 2.275, 20.221], [-1.586, 2.226, 20.25], [-7.688, 3.506, 20.923]]}}, {"contact_face": "(101)", "contact_strains_percent": [5.0, -1.3], "area_angstrom2": 57.4, "formula": "C63Rh19Si70Sn30", "electron_barrier_eV": 1.16, "hole_barrier_eV": 1.75, "interface_energy_J_per_m2": 1.4, "rough_electron_barrier_at_the_opposite_face_eV": 1.14, "k_mesh": [6, 4, 1], "largest_force_eV_per_angstrom": 0.094, "relaxation_settled": true, "thickest_mixed_layer_angstrom": 0.0, "contact_atoms": 49, "contact_atoms_over_3.6_angstrom_from_the_semiconductors": 36, "structure_from_the_learned_potential": {"lattice_angstrom": [[0.0, 5.329, 0.0], [-10.768, -2.664, 0.0], [3.43, -1.199, 41.74]], "species": ["Sn", "Sn", "Rh", "Rh", "Sn", "Sn", "Sn", "Sn", "Rh", "Rh", "Rh", "Rh", "Si", "Si", "Si", "Si", "Si", "Si", "Si", "C", "C", "C", "C", "C", "C", "C", "Si", "Si", "Si", "Si", "Si", "Si", "Si", "C", "C", "C", "C", "C", "C", "C", "Si", "Si", "Si", "Si", "Si", "Si", "Si", "C", "C", "C", "C", "C", "C", "C", "Si", "Si", "Si", "Si", "Si", "Si", "Si", "C", "C", "C", "C", "C", "C", "C", "Si", "Si", "Si", "Si", "Si", "Si", "Si", "C", "C", "C", "C", "C", "C", "C", "Si", "Si", "Si", "Si", "Si", "Si", "Si", "C", "C", "C", "C", "C", "C", "C", "Si", "Si", "Si", "Si", "Si", "Si", "Si", "C", "C", "C", "C", "C", "C", "C", "Si", "Si", "Si", "Si", "Si", "Si", "Si", "C", "C", "C", "C", "C", "C", "C", "Si", "Si", "Si", "Si", "Si", "Si", "Si", "C", "C", "C", "C", "C", "C", "C", "Si", "Si", "Si", "Si", "Si", "Si", "Si", "Rh", "Rh", "Sn", "Sn", "Sn", "Sn", "Rh", "Sn", "Sn", "Rh", "Rh", "Sn", "Sn", "Sn", "Sn", "Rh", "Rh", "Sn", "Sn", "Sn", "Sn", "Rh", "Rh", "Sn", "Sn", "Sn", "Sn", "Rh", "Rh", "Sn", "Sn", "Sn", "Sn", "Rh", "Rh", "Sn", "Sn"], "cartesian_positions_angstrom": [[-9.05, 2.195, -16.295], [-3.652, 3.392, -16.216], [-1.197, 4.712, -16.209], [-6.459, 3.504, -16.157], [-5.743, 0.847, -15.774], [-0.291, 2.112, -15.783], [-8.279, -0.394, -14.72], [-2.688, 0.443, -14.282], [-4.711, 2.242, -13.756], [-1.832, 3.029, -13.724], [-7.622, 2.423, -13.689], [-10.556, 2.486, -13.666], [-1.028, 1.22, -12.297], [-6.15, 3.65, -12.283], [-3.492, 3.742, -12.282], [-10.671, 0.719, -12.25], [-9.154, -1.581, -12.248], [-4.846, 0.526, -12.202], [-7.562, 0.626, -12.186], [-1.507, 0.923, -10.475], [-3.127, 3.57, -10.421], [-6.158, 3.528, -10.375], [-10.758, 0.902, -10.38], [-9.206, -1.776, -10.364], [-4.641, 0.859, -10.359], [-7.687, 0.862, -10.333], [-1.552, 4.459, -9.838], [-3.08, 1.779, -9.833], [-9.224, 1.778, -9.753], [-10.748, -0.874, -9.745], [-6.155, 1.765, -9.734], [-7.68, -0.909, -9.712], [-4.637, -0.901, -9.71], [-1.545, 4.451, -7.926], [-3.073, 1.777, -7.92], [-10.768, -0.886, -7.87], [-9.23, 1.776, -7.867], [-6.154, 1.772, -7.852], [-4.62, -0.894, -7.844], [-7.688, -0.897, -7.84], [-1.544, 2.673, -7.263], [-3.074, 0.005, -7.254], [-0.008, -0.002, -7.247], [-4.609, 2.656, -7.234], [-9.23, -0.001, -7.226], [-7.693, 2.658, -7.216], [-6.154, -0.003, -7.212], [-9.233, -0.001, -5.339], [-6.154, -0.002, -5.33], [-7.693, 2.661, -5.332], [-3.074, 0.004, -5.356], [-4.612, 2.66, -5.344], [-0.005, -0.002, -5.352], [-1.542, 2.669, -5.361], [-0.005, 1.776, -4.723], [-7.694, -0.89, -4.711], [-9.234, 1.776, -4.715], [-4.61, -0.889, -4.719], [-6.152, 1.774, -4.712], [-1.541, 4.442, -4.722], [-3.074, 1.777, -4.72], [0.0, 1.776, -2.831], [-7.692, -0.888, -2.831], [-9.23, 1.776, -2.831], [-4.615, -0.888, -2.831], [-6.153, 1.776, -2.831], [-1.538, 4.441, -2.831], [-3.077, 1.776, -2.831], [-1.538, 0.888, -2.204], [-9.23, -1.776, -2.204], [0.0, 3.553, -2.204], [-6.153, 3.553, -2.204], [-7.692, 0.888, -2.204], [-3.077, 3.553, -2.204], [-4.615, 0.888, -2.204], [-1.538, 0.888, -0.317], [-9.23, -1.776, -0.317], [0.0, 3.553, -0.317], [-6.153, 3.553, -0.317], [-7.692, 0.888, -0.317], [-3.077, 3.553, -0.317], [-4.615, 0.888, -0.317], [-9.23, 0.0, 0.314], [-6.153, 0.0, 0.314], [-7.692, 2.664, 0.314], [-3.077, 0.0, 0.314], [-4.615, 2.664, 0.314], [0.0, 0.0, 0.314], [-1.538, 2.664, 0.314], [-9.23, 0.0, 2.206], [-6.153, 0.0, 2.206], [-7.692, 2.664, 2.206], [-3.077, 0.0, 2.206], [-4.615, 2.664, 2.206], [0.0, 0.0, 2.206], [-1.538, 2.664, 2.206], [-1.538, 0.888, 2.831], [-9.23, -1.776, 2.831], [0.0, 3.553, 2.831], [-6.153, 3.553, 2.831], [-7.692, 0.888, 2.831], [-3.077, 3.553, 2.831], [-4.615, 0.888, 2.831], [-1.536, 0.888, 4.729], [-9.232, -1.777, 4.726], [-0.005, 3.548, 4.724], [-6.151, 3.558, 4.719], [-7.693, 0.893, 4.715], [-3.077, 3.551, 4.728], [-4.609, 0.89, 4.72], [0.0, 1.775, 5.36], [-7.692, -0.882, 5.337], [-9.237, 1.77, 5.344], [-4.613, -0.883, 5.349], [-6.149, 1.778, 5.331], [-1.541, 4.439, 5.351], [-3.073, 1.775, 5.356], [-6.147, 1.783, 7.212], [-7.685, -0.88, 7.221], [-9.238, 1.761, 7.237], [-4.613, -0.874, 7.25], [-1.544, 4.438, 7.25], [-3.074, 1.778, 7.262], [-10.769, -0.891, 7.264], [-7.689, 2.668, 7.809], [-4.624, 2.674, 7.853], [-6.162, 0.02, 7.864], [-3.068, -0.002, 7.885], [-0.009, 5.318, 7.872], [-9.214, -0.022, 7.883], [-1.536, 2.674, 7.897], [-7.698, 2.656, 9.662], [-4.639, 2.698, 9.76], [-6.17, 0.042, 9.764], [-10.763, 2.644, 9.772], [-3.025, -0.008, 9.81], [-1.536, 2.68, 9.814], [-9.187, -0.054, 9.822], [-9.197, 1.755, 10.27], [-4.641, -0.843, 10.338], [-3.102, 1.794, 10.336], [-10.76, -0.911, 10.397], [-6.201, 1.859, 10.426], [-7.606, -0.979, 10.484], [-1.471, 4.436, 10.592], [-3.545, 0.228, 12.172], [-6.834, 3.362, 12.6], [-9.173, 1.893, 12.837], [-3.479, 2.946, 12.899], [-6.045, 0.622, 12.974], [-0.346, 1.71, 12.995], [-1.116, 4.365, 13.093], [-8.436, -0.944, 14.55], [-2.876, 0.282, 14.78], [-7.557, 1.634, 14.994], [-2.312, 2.935, 15.326], [-5.203, 2.916, 15.436], [-10.667, 1.56, 15.55], [-0.573, 1.46, 16.865], [-6.009, 0.121, 16.759], [-8.867, 0.146, 17.096], [-3.63, 1.401, 17.209], [-8.186, 2.803, 17.513], [-2.865, 4.075, 17.689], [-0.079, 4.024, 18.976], [-5.513, 2.662, 18.951], [-10.118, -1.315, 19.287], [-4.758, -0.025, 19.338], [-7.658, 0.02, 19.633], [-2.257, 1.346, 19.667], [-8.479, 2.552, 21.058], [-3.062, 3.894, 21.053], [-6.025, 3.899, 21.427], [-0.568, 5.254, 21.45], [-5.267, 1.201, 21.806], [-10.638, -0.116, 21.817], [-7.928, -0.237, 23.122], [-2.526, 1.144, 23.151], [-7.18, 2.403, 23.527], [-1.824, 3.799, 23.516], [-4.719, 3.774, 23.86], [-10.137, 2.397, 23.948]]}, "structure_relaxed_in_r2scan": {"lattice_angstrom": [[0.0, 5.329, 0.0], [-10.768, -2.664, 0.0], [3.449, -1.155, 41.746]], "species": ["Sn", "Sn", "Rh", "Rh", "Sn", "Sn", "Sn", "Sn", "Rh", "Rh", "Rh", "Rh", "Si", "Si", "Si", "Si", "Si", "Si", "Si", "C", "C", "C", "C", "C", "C", "C", "Si", "Si", "Si", "Si", "Si", "Si", "Si", "C", "C", "C", "C", "C", "C", "C", "Si", "Si", "Si", "Si", "Si", "Si", "Si", "C", "C", "C", "C", "C", "C", "C", "Si", "Si", "Si", "Si", "Si", "Si", "Si", "C", "C", "C", "C", "C", "C", "C", "Si", "Si", "Si", "Si", "Si", "Si", "Si", "C", "C", "C", "C", "C", "C", "C", "Si", "Si", "Si", "Si", "Si", "Si", "Si", "C", "C", "C", "C", "C", "C", "C", "Si", "Si", "Si", "Si", "Si", "Si", "Si", "C", "C", "C", "C", "C", "C", "C", "Si", "Si", "Si", "Si", "Si", "Si", "Si", "C", "C", "C", "C", "C", "C", "C", "Si", "Si", "Si", "Si", "Si", "Si", "Si", "C", "C", "C", "C", "C", "C", "C", "Si", "Si", "Si", "Si", "Si", "Si", "Si", "Rh", "Rh", "Sn", "Sn", "Sn", "Sn", "Rh", "Sn", "Sn", "Rh", "Rh", "Sn", "Sn", "Sn", "Sn", "Rh", "Rh", "Sn", "Sn", "Sn", "Sn", "Rh", "Rh", "Sn", "Sn", "Sn", "Sn", "Rh", "Rh", "Sn", "Sn", "Sn", "Sn", "Rh", "Rh", "Sn", "Sn"], "cartesian_positions_angstrom": [[-9.044, 2.174, -16.303], [-3.638, 3.393, -16.241], [-1.164, 4.697, -16.212], [-6.516, 3.441, -16.169], [-5.691, 0.783, -15.775], [-0.281, 2.089, -15.757], [-8.262, -0.411, -14.717], [-2.665, 0.428, -14.258], [-4.722, 2.212, -13.739], [-1.846, 3.065, -13.756], [-7.605, 2.429, -13.635], [-10.515, 2.494, -13.668], [-1.01, 1.25, -12.313], [-6.126, 3.662, -12.28], [-3.507, 3.72, -12.29], [-10.686, 0.728, -12.248], [-9.142, -1.585, -12.229], [-4.815, 0.497, -12.218], [-7.676, 0.629, -12.188], [-1.5, 0.94, -10.475], [-3.126, 3.579, -10.424], [-6.158, 3.536, -10.362], [-10.757, 0.911, -10.371], [-9.202, -1.767, -10.343], [-4.644, 0.861, -10.366], [-7.693, 0.865, -10.326], [-1.549, 4.472, -9.846], [-3.08, 1.788, -9.844], [-9.225, 1.788, -9.749], [-10.747, -0.866, -9.738], [-6.156, 1.773, -9.744], [-7.677, -0.905, -9.704], [-4.635, -0.897, -9.71], [-1.547, 4.456, -7.922], [-3.076, 1.78, -7.92], [-10.767, -0.883, -7.861], [-9.228, 1.778, -7.858], [-6.156, 1.773, -7.854], [-4.621, -0.89, -7.841], [-7.687, -0.892, -7.831], [-1.547, 2.676, -7.269], [-3.074, 0.01, -7.258], [-0.008, -0.0, -7.251], [-4.611, 2.658, -7.242], [-9.23, 0.003, -7.226], [-7.691, 2.661, -7.219], [-6.153, 0.001, -7.215], [-9.233, 0.001, -5.336], [-6.152, 0.0, -5.329], [-7.692, 2.663, -5.331], [-3.074, 0.005, -5.355], [-4.612, 2.661, -5.345], [-0.006, -0.001, -5.351], [-1.543, 2.67, -5.362], [-0.006, 1.778, -4.725], [-7.693, -0.888, -4.714], [-9.234, 1.778, -4.717], [-4.611, -0.888, -4.722], [-6.151, 1.776, -4.714], [-1.542, 4.442, -4.724], [-3.075, 1.778, -4.723], [0.0, 1.776, -2.831], [-7.692, -0.888, -2.831], [-9.23, 1.776, -2.831], [-4.615, -0.888, -2.831], [-6.153, 1.776, -2.831], [-1.538, 4.441, -2.831], [-3.077, 1.776, -2.831], [-1.538, 0.888, -2.204], [-9.23, -1.776, -2.204], [0.0, 3.553, -2.204], [-6.153, 3.553, -2.204], [-7.692, 0.888, -2.204], [-3.077, 3.553, -2.204], [-4.615, 0.888, -2.204], [-1.538, 0.888, -0.317], [-9.23, -1.776, -0.317], [0.0, 3.553, -0.317], [-6.153, 3.553, -0.317], [-7.692, 0.888, -0.317], [-3.077, 3.553, -0.317], [-4.615, 0.888, -0.317], [-9.23, 0.0, 0.314], [-6.153, 0.0, 0.314], [-7.692, 2.664, 0.314], [-3.077, 0.0, 0.314], [-4.615, 2.664, 0.314], [0.0, 0.0, 0.314], [-1.538, 2.664, 0.314], [-9.23, 0.0, 2.206], [-6.153, 0.0, 2.206], [-7.692, 2.664, 2.206], [-3.077, 0.0, 2.206], [-4.615, 2.664, 2.206], [0.0, 0.0, 2.206], [-1.538, 2.664, 2.206], [-1.538, 0.888, 2.831], [-9.23, -1.776, 2.831], [0.0, 3.553, 2.831], [-6.153, 3.553, 2.831], [-7.692, 0.888, 2.831], [-3.077, 3.553, 2.831], [-4.615, 0.888, 2.831], [-1.538, 0.887, 4.725], [-9.235, -1.778, 4.721], [-0.006, 3.548, 4.719], [-6.153, 3.556, 4.714], [-7.695, 0.891, 4.711], [-3.078, 3.552, 4.722], [-4.611, 0.89, 4.715], [-0.002, 1.776, 5.362], [-7.695, -0.884, 5.338], [-9.239, 1.769, 5.347], [-4.615, -0.884, 5.347], [-6.151, 1.777, 5.332], [-1.541, 4.439, 5.355], [-3.075, 1.776, 5.356], [-6.153, 1.778, 7.205], [-7.693, -0.884, 7.215], [-9.244, 1.76, 7.231], [-4.616, -0.878, 7.24], [-1.545, 4.439, 7.248], [-3.079, 1.778, 7.253], [-10.773, -0.889, 7.259], [-7.696, 2.664, 7.813], [-4.63, 2.671, 7.856], [-6.166, 0.014, 7.859], [-3.073, -0.0, 7.883], [-0.01, 5.322, 7.884], [-9.219, -0.021, 7.893], [-1.542, 2.673, 7.904], [-7.7, 2.657, 9.659], [-4.641, 2.692, 9.751], [-6.171, 0.036, 9.744], [-10.763, 2.647, 9.774], [-3.038, -0.006, 9.802], [-1.541, 2.675, 9.812], [-9.191, -0.045, 9.829], [-9.199, 1.765, 10.285], [-4.653, -0.85, 10.338], [-3.109, 1.8, 10.348], [-10.766, -0.911, 10.414], [-6.203, 1.844, 10.418], [-7.605, -0.977, 10.492], [-1.477, 4.435, 10.587], [-3.566, 0.201, 12.148], [-6.86, 3.362, 12.615], [-9.21, 1.951, 12.843], [-3.492, 2.935, 12.88], [-6.093, 0.609, 12.954], [-0.38, 1.72, 13.043], [-1.135, 4.37, 13.086], [-8.468, -0.944, 14.56], [-2.889, 0.274, 14.776], [-7.601, 1.639, 14.992], [-2.221, 2.886, 15.288], [-5.218, 2.898, 15.376], [-10.625, 1.571, 15.533], [-0.549, 1.439, 16.861], [-6.011, 0.1, 16.719], [-8.865, 0.123, 17.137], [-3.665, 1.42, 17.163], [-8.171, 2.784, 17.511], [-2.843, 4.058, 17.641], [-0.084, 4.031, 18.967], [-5.5, 2.668, 18.929], [-10.141, -1.296, 19.31], [-4.664, -0.022, 19.34], [-7.652, 0.02, 19.652], [-2.237, 1.351, 19.661], [-8.462, 2.548, 21.056], [-3.03, 3.883, 21.07], [-6.007, 3.887, 21.397], [-0.542, 5.247, 21.458], [-5.226, 1.198, 21.796], [-10.59, -0.118, 21.83], [-7.91, -0.22, 23.114], [-2.517, 1.147, 23.157], [-7.183, 2.432, 23.54], [-1.73, 3.79, 23.538], [-4.705, 3.778, 23.858], [-10.102, 2.441, 23.972]]}}, {"contact_face": "(110)", "contact_strains_percent": [1.5, -6.8], "area_angstrom2": 24.6, "formula": "C24Rh9Si26Sn12", "electron_barrier_eV": 1.26, "hole_barrier_eV": 1.64, "interface_energy_J_per_m2": 1.36, "rough_electron_barrier_at_the_opposite_face_eV": 1.8, "k_mesh": [6, 6, 1], "largest_force_eV_per_angstrom": 0.049, "relaxation_settled": true, "thickest_mixed_layer_angstrom": 0.0, "contact_atoms": 21, "contact_atoms_over_3.6_angstrom_from_the_semiconductors": 14, "structure_from_the_learned_potential": {"lattice_angstrom": [[0.0, 5.329, 0.0], [-4.615, -2.664, 0.0], [-0.383, 2.22, 37.549]], "species": ["Sn", "Sn", "Rh", "Rh", "Sn", "Si", "Si", "C", "C", "C", "Si", "Si", "Si", "C", "C", "C", "Si", "Si", "Si", "C", "C", "C", "Si", "Si", "Si", "C", "C", "C", "Si", "Si", "Si", "C", "C", "C", "Si", "Si", "Si", "C", "C", "C", "Si", "Si", "Si", "C", "C", "C", "Si", "Si", "Si", "C", "C", "C", "Si", "Si", "Si", "Rh", "Rh", "Rh", "Sn", "Sn", "Sn", "Sn", "Rh", "Rh", "Sn", "Sn", "Sn", "Sn", "Rh", "Rh", "Sn"], "cartesian_positions_angstrom": [[-4.553, -0.902, -13.43], [-1.611, -0.893, -13.426], [-0.783, 0.442, -11.175], [-0.757, 3.108, -11.174], [-3.077, 1.768, -10.368], [-1.87, -0.899, -9.658], [-4.288, -0.9, -9.658], [-3.078, 1.769, -7.934], [-1.549, -0.886, -7.822], [-4.608, -0.887, -7.822], [-1.56, 2.645, -7.265], [-4.597, 2.645, -7.265], [-3.079, 0.028, -7.219], [-3.078, 0.01, -5.329], [0.004, -0.004, -5.353], [-1.545, 2.66, -5.353], [-0.003, 1.775, -4.728], [-1.537, 4.439, -4.728], [-3.078, 1.78, -4.718], [0.0, 1.776, -2.831], [-1.538, 4.441, -2.831], [-3.077, 1.776, -2.831], [-1.538, 0.888, -2.204], [-3.077, -1.776, -2.204], [0.0, 3.553, -2.204], [-1.538, 0.888, -0.317], [-3.077, -1.776, -0.317], [0.0, 3.553, -0.317], [-3.077, 0.0, 0.314], [0.0, 0.0, 0.314], [-1.538, 2.664, 0.314], [-3.077, 0.0, 2.206], [0.0, 0.0, 2.206], [-1.538, 2.664, 2.206], [-1.538, 0.888, 2.831], [-3.077, -1.776, 2.831], [0.0, 3.553, 2.831], [-1.538, 0.889, 4.72], [-3.078, -1.775, 4.721], [0.001, 3.553, 4.72], [-0.002, 1.778, 5.351], [-1.538, 4.441, 5.347], [-3.076, 1.777, 5.348], [-1.537, 4.443, 7.235], [-3.075, 1.775, 7.237], [-4.619, -0.884, 7.241], [-4.611, 2.664, 7.865], [-3.073, -0.002, 7.871], [-1.548, 2.672, 7.868], [-4.606, 2.672, 9.759], [-3.074, -0.011, 9.769], [-1.576, 2.682, 9.775], [-0.026, 1.792, 10.341], [-1.512, -0.859, 10.454], [-3.094, 1.75, 10.467], [-1.034, 2.574, 12.321], [-1.221, -0.087, 12.723], [-3.429, 1.425, 12.771], [-3.479, -1.321, 13.156], [-1.888, 1.33, 14.9], [-0.396, 3.963, 14.895], [-3.468, -1.337, 16.284], [-1.171, 2.662, 17.11], [-1.151, -0.005, 17.289], [-3.468, 1.322, 18.01], [-0.321, 1.333, 19.506], [-1.996, 3.984, 19.509], [-3.466, 1.324, 20.998], [-1.162, -0.009, 21.797], [-1.155, 2.656, 21.745], [-3.468, -1.343, 22.731]]}, "structure_relaxed_in_r2scan": {"lattice_angstrom": [[0.0, 5.329, 0.0], [-4.615, -2.664, 0.0], [-0.446, 2.231, 37.557]], "species": ["Sn", "Sn", "Rh", "Rh", "Sn", "Si", "Si", "C", "C", "C", "Si", "Si", "Si", "C", "C", "C", "Si", "Si", "Si", "C", "C", "C", "Si", "Si", "Si", "C", "C", "C", "Si", "Si", "Si", "C", "C", "C", "Si", "Si", "Si", "C", "C", "C", "Si", "Si", "Si", "C", "C", "C", "Si", "Si", "Si", "C", "C", "C", "Si", "Si", "Si", "Rh", "Rh", "Rh", "Sn", "Sn", "Sn", "Sn", "Rh", "Rh", "Sn", "Sn", "Sn", "Sn", "Rh", "Rh", "Sn"], "cartesian_positions_angstrom": [[-4.542, -0.923, -13.432], [-1.604, -0.85, -13.435], [-0.76, 0.435, -11.183], [-0.774, 3.101, -11.18], [-3.074, 1.767, -10.286], [-1.843, -0.881, -9.661], [-4.308, -0.897, -9.661], [-3.08, 1.769, -7.913], [-1.55, -0.887, -7.826], [-4.607, -0.888, -7.827], [-1.558, 2.647, -7.259], [-4.6, 2.648, -7.257], [-3.078, 0.025, -7.211], [-3.077, 0.008, -5.326], [0.005, -0.002, -5.349], [-1.543, 2.663, -5.35], [-0.004, 1.776, -4.724], [-1.535, 4.44, -4.724], [-3.076, 1.78, -4.716], [0.0, 1.776, -2.831], [-1.538, 4.441, -2.831], [-3.077, 1.776, -2.831], [-1.538, 0.888, -2.204], [-3.077, -1.776, -2.204], [0.0, 3.553, -2.204], [-1.538, 0.888, -0.317], [-3.077, -1.776, -0.317], [0.0, 3.553, -0.317], [-3.077, 0.0, 0.314], [0.0, 0.0, 0.314], [-1.538, 2.664, 0.314], [-3.077, 0.0, 2.206], [0.0, 0.0, 2.206], [-1.538, 2.664, 2.206], [-1.538, 0.888, 2.831], [-3.077, -1.776, 2.831], [0.0, 3.553, 2.831], [-1.536, 0.886, 4.721], [-3.077, -1.776, 4.722], [0.004, 3.553, 4.72], [-0.001, 1.778, 5.348], [-1.535, 4.437, 5.345], [-3.072, 1.775, 5.347], [-1.532, 4.439, 7.234], [-3.07, 1.774, 7.24], [-4.617, -0.883, 7.24], [-4.609, 2.665, 7.86], [-3.068, -0.006, 7.87], [-1.542, 2.67, 7.874], [-4.609, 2.671, 9.746], [-3.073, -0.014, 9.76], [-1.575, 2.674, 9.796], [-0.012, 1.782, 10.339], [-1.512, -0.857, 10.439], [-3.111, 1.744, 10.464], [-1.065, 2.63, 12.28], [-1.286, -0.018, 12.7], [-3.479, 1.513, 12.76], [-3.51, -1.26, 13.168], [-1.983, 1.379, 14.903], [-0.457, 3.998, 14.869], [-3.538, -1.284, 16.257], [-1.251, 2.705, 17.141], [-1.186, 0.034, 17.227], [-3.518, 1.353, 18.002], [-0.375, 1.354, 19.476], [-2.05, 4.026, 19.478], [-3.52, 1.35, 21.01], [-1.212, 0.015, 21.859], [-1.208, 2.678, 21.671], [-3.517, -1.316, 22.733]]}}], "notes_on_the_results": {"notes": ["the search could add or remove atoms at the chemical potentials given, as if from a reservoir, and the interface energy includes what that gained; had the two crystals been their only source, with pure elements left over, the same cells would give 2.25 J/m², or less if those elements reacted in turn"]}, "run_times": ["structure search with the learned potential PET-MAD, 4 runs (71 to 182 atoms): 360 to 1,619 s each on 16 vCPUs (AMD EPYC).", "r²SCAN relaxation in our DFT code, 3 runs (71 to 182 atoms): 163 to 969 s each on 16 vCPUs (Intel Xeon).", "r²SCAN single point in our DFT code (150 atoms): 636 s on 16 vCPUs (Intel Xeon).", "r²SCAN single point in our DFT code, 2 runs (71 to 182 atoms): 49 to 318 s each on 16 vCPUs (AMD EPYC)."]}